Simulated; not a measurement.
{"formula": "MgWO3(TeO3)", "space_group": "R3", "property": "orbital make-up of the electronic states", "method": {"name": "r²SCAN+rVV10, with Löwdin's projections of the states", "program": "our DFT code", "known_error": "In our tests on 61 crystals, our DFT code and VASP agreed within 0.05 eV on a centre and 1 point on a share nine times in ten, but another choice of orbitals often changes a share by 10 to 60% of itself, and typically moves a centre by 0.1 eV, or by 0.3 for an early metal's d and 0.7 for a metal's p."}, "notes": ["Our DFT code projects the states on free atoms' orbitals, made orthogonal by Löwdin's method, and our own script averages over energy, so counts and shares are approximate.", "A shell's centre is the mean energy of the middle 80% of its filled states, over all its element's atoms, and its marks are the means around their 10% and 90% points. Its count includes its share of the bonds, so a formally empty shell has one too.", "What a shell has below the lowest energy that is counted, as in the 2s bands of N, O and F, is left out, so its count can be short.", "Energies are from the valence-band top, and states are counted down to −12 eV, or −17 for Te 5s. A shell may have gaps between its marks, so its centre is a mean and needn't be a level. Weight in a distant band can pull a mark far out, and the centre too.", "The shares of the highest filled and the lowest empty state are means over any states that are degenerate with them. Those within 0.3 eV can differ, since a flatter band nearby can outweigh that state.", "The rest of the states lies in shells that aren't named, such as most elements' outer s, or in no orbital, as between the atoms. Most metals' empty p shells aren't projected on, so their neighbours' counts and shares take in part of that weight.", "These states are calculated without spin–orbit coupling, which would split Te 5p and W 5d.", "The remaining notes are on the crystal's structure and ground state.", "In a wide-gap oxide of Ti, V, Nb, Ta, Mo or W, the gap in r²SCAN+rVV10 is typically 0 to 15% below the measured edge of absorption, by our tests."], "caution": "The crystal's structure or ground state is in some doubt; see the notes after the results.", "values": {"filled_shells": {"W 5d": {"electrons_per_atom": 3.1, "centre_eV": -4.06, "lower_mark_eV": -5.7, "upper_mark_eV": -2.4}, "Te 5s": {"electrons_per_atom": 1.4, "centre_eV": -7.66, "lower_mark_eV": -9.9, "upper_mark_eV": -0.2}, "Te 5p": {"electrons_per_atom": 1.7, "centre_eV": -4.36, "lower_mark_eV": -5.9, "upper_mark_eV": -1.3}, "O 2p": {"electrons_per_atom": 5.0, "centre_eV": -2.6, "lower_mark_eV": -5.3, "upper_mark_eV": -0.8}}, "shares_within_0.3_eV_of_the_valence_band_top_percent": {"O 2p": 75, "Te 5s": 13, "Te 5p": 6, "W 5d": 3, "the rest": 3}, "shares_within_0.3_eV_of_the_conduction_band_bottom_percent": {"W 5d": 53, "O 2p": 22, "Te 5p": 12, "Te 5s": 1, "the rest": 13}, "shares_of_the_highest_filled_state_percent": {"O 2p": 75, "Te 5s": 13, "Te 5p": 5, "W 5d": 4, "the rest": 3}, "shares_of_the_lowest_empty_state_percent": {"W 5d": 52, "O 2p": 17, "Te 5p": 13, "Te 5s": 1, "the rest": 17}}, "structure": {"cell": {"a": 5.171, "c": 16.137}, "sites": [["Mg", "3a", 0, 0, 0], ["W", "3a", 0, 0, 0.3065], ["Te", "3a", 0, 0, 0.7838], ["O", "9b", 0.003, 0.3542, 0.0609], ["O", "9b", 0.05, 0.7098, 0.9253]], "relaxed_in": "r²SCAN+rVV10", "starting_structure": "a calculated one from the Materials Project"}, "ground_state": {"method": "r²SCAN+rVV10", "program": "our DFT code", "energy_above_hull_meV_per_atom": 114, "magnetic_order": "none"}, "notes_on_the_results": {"notes": ["The remaining notes are on the crystal's structure and ground state.", "Learned potentials relaxed some other structures of this formula and put them higher, and DFT didn't calculate them, so one may still be lower."]}, "run_times": {"this_property": ["Our DFT code, r²SCAN+rVV10 single point with density of states (9 atoms, 6×6×6 k-mesh, 13×13×13 k-mesh for the density of states): 28 s on 16 vCPUs (AMD EPYC)."]}}